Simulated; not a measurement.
{"formula": "Ag2Hg7P8Br6", "space_group": "C2/m", "property": "band gap", "method": {"name": "HSE06, without phonons or spin–orbit coupling, but for the values that name the coupling", "program": "dft", "known_error": "In our tests on 80 compounds of Cu or Ag, HSE06 missed the measured gap by 0.35 eV on average, and was usually too narrow."}, "notes": ["HSE06's band edges were sought on its k-mesh, at points where the ground state's bands lie at or near their edges, and where its own levels pointed to a narrower gap. So a place that symmetry doesn't fix is usually taken from those bands, and is only rough.", "The change that spin–orbit coupling makes to the gap is from HSE06 made self-consistent with it.", "Coordinates of k are in the reciprocal axes of the conventional cell."], "values": {"band_gap_eV": 1.53, "gap_type": "indirect", "valence_top_at": "near k = (0, 0.5, 0.5)", "conduction_bottom_at": "near k = (0.81, 0, −0.43)", "least_direct_gap_eV": 1.64, "least_direct_gap_at": "zone-boundary point k = (1, 0, −0.5)", "band_gap_with_spin_orbit_eV": 1.54, "least_direct_gap_with_spin_orbit_eV": 1.63}, "structure": {"cell": {"a": 12.947, "b": 11.004, "c": 8.174, "beta": 101.17}, "sites": [["Ag", "4e", 0.25, 0.25, 0], ["Hg", "2c", 0, 0, 0.5], ["Hg", "4i", 0.2724, 0, 0.3701], ["Hg", "8j", 0.0511, 0.3186, 0.2637], ["P", "4i", 0.0862, 0, 0.2463], ["P", "4i", 0.4367, 0, 0.568], ["P", "8j", 0.0808, 0.1569, 0.0764], ["Br", "4i", 0.3549, 0, 0.0423], ["Br", "8j", 0.1575, 0.2057, 0.6481]], "relaxed_in": "r²SCAN", "starting_structure": "a measured one from the Crystallography Open Database"}, "ground_state": {"method": "r²SCAN", "program": "dft", "energy_above_hull_meV_per_atom": 0, "band_gap_eV": 1.01, "band_gap_with_spin_orbit_eV": 1.02, "magnetic_order": "none"}, "run_times": {"this_property": ["HSE06 single point with band energies (23 atoms, 32 k-points, bands at 3 k-points): 45 s on 32 vCPUs (AMD EPYC).", "HSE06 single point with band energies (23 atoms, 9 k-points, bands at 4 k-points): 34 s on 16 vCPUs (AMD EPYC).", "HSE06+SOC single point with band energies (23 atoms, 9 k-points, bands at 4 k-points): 1.8 min on 32 vCPUs (AMD EPYC).", "Together these used 91 vCPU-minutes."]}}